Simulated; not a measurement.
{"formula": "AgZn", "space_group": "Pm-3m", "property": "orbital make-up of the electronic states", "method": {"name": "r²SCAN, with Löwdin's projections of the states", "program": "our DFT code", "known_error": "In our tests on 61 crystals, our DFT code and VASP agreed within 0.05 eV on a centre and 1 point on a share nine times in ten, but another choice of orbitals often changes a share by 10 to 60% of itself, and typically moves a centre by 0.1 eV, or by 0.3 for an early metal's d and 0.7 for a metal's p."}, "notes": ["Our DFT code projects the states on free atoms' orbitals, made orthogonal by Löwdin's method, and our own script averages over energy, so counts and shares are approximate.", "A shell's centre is the mean energy of the middle 80% of its filled states, over all its element's atoms, and its marks are the means around their 10% and 90% points. Its count includes its share of the bonds, so a formally empty shell has one too.", "In our tests against measurement (in arXiv:1505.05245 and arXiv:2007.11150), r²SCAN put the d states of Zn and Cd 1.6 to 3.2 eV too high.", "Energies are from the Fermi level, and states are counted down to −12 eV, or −17 for Zn 3d. A shell may have gaps between its marks, so its centre is a mean and needn't be a level. Weight in a distant band can pull a mark far out, and the centre too.", "Densities of states are of both spins, and are converged to about 5%, except beside narrow peaks and in dips. Those at the Fermi level are averaged over about 0.1 eV, so beside a steep edge they take in its tail.", "The remaining notes are on the crystal's structure and ground state.", "A real form can lie above another if it is made at high pressure or temperature. DFT can also misrank two forms, as r²SCAN puts rutile above anatase, and hcp Co above bcc."], "caution": "Some of these results are doubtful; see the notes after them.", "structure": {"cell": {"a": 3.141}, "sites": [["Ag", "1a", 0, 0, 0], ["Zn", "1b", 0.5, 0.5, 0.5]], "relaxed_in": "r²SCAN", "starting_structure": "a measured one from the Crystallography Open Database"}, "values": {"filled_shells": {"Ag 4d": {"electrons_per_atom": 9.9, "centre_eV": -5.42, "lower_mark_eV": -7.0, "upper_mark_eV": -4.5}, "Zn 3d": {"electrons_per_atom": 10.0, "centre_eV": -7.85, "lower_mark_eV": -8.2, "upper_mark_eV": -6.9}}, "states_at_the_fermi_level_per_eV_per_atom": 0.23, "mean_states_per_eV_per_atom_in_ranges_from_the_fermi_level": {"−1.5 to 0 eV": 0.27, "−0.3 to 0 eV": 0.24, "0 to 0.3 eV": 0.23, "0 to 1.5 eV": 0.2}, "shares_at_the_fermi_level_percent": {"Ag 4d": 7, "Zn 3d": 1, "the rest": 92}, "states_at_the_fermi_level_per_eV_per_atom_of_its_element": {"Ag 4d": 0.035, "Zn 3d": 0.004}}, "ground_state": {"method": "r²SCAN", "program": "our DFT code", "energy_above_hull_meV_per_atom": 17, "magnetic_order": "none"}, "notes_on_the_results": {"notes": ["Within 1.5 eV of the Fermi level the density of states, per eV and atom and averaged over about 0.1 eV, is highest (0.30) at the lower end of that range. Within 1.5 eV of the Fermi level it is lowest (0.16) at the upper end of that range.", "The rest of the states lies in shells that aren't named, such as most elements' outer s, or in no orbital, as between the atoms. At the Fermi level it is so large that the named shells are a poor description. Most metals' empty p shells aren't projected on, so their neighbours' counts and shares take in part of that weight.", "The remaining notes are on the crystal's structure and ground state.", "Another structure of this formula, one from the Materials Project in space group Pm, lies 8 meV per atom below the crystal."]}, "run_times": {"this_property": ["Our DFT code, r²SCAN single point with density of states (2 atoms, 11×11×11 k-mesh, 21×21×21 k-mesh for the density of states): 4 s on 4 vCPUs (AMD EPYC)."]}}